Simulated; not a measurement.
{"formula": "Ca3Ga2P4", "space_group": "Pnnm", "property": "band gap", "method": {"name": "HSE06, without phonons or spin–orbit coupling, but for the values that name the coupling", "program": "dft", "known_error": "In our tests on 150 semiconductors to which it gave 1 to 4 eV, HSE06 missed the measured gap by 0.3 eV on average, and was up to about 1 eV too narrow in ionic ones."}, "structure": {"cell": {"a": 6.474, "b": 15.304, "c": 4.01}, "sites": [["Ca", "2a", 0, 0, 0], ["Ca", "4g", 0.2856, 0.1974, 0], ["Ga", "4g", 0.1304, 0.4148, 0], ["P", "4g", 0.2333, 0.5654, 0], ["P", "4g", 0.2507, 0.836, 0]], "relaxed_in": "r²SCAN", "starting_structure": "a calculated one from the Alexandria database"}, "values": {"band_gap_eV": 1.34, "gap_type": "direct", "valence_top_at": "Γ", "conduction_bottom_at": "Γ", "least_direct_gap_eV": 1.34, "band_gap_with_spin_orbit_eV": 1.33}, "ground_state": {"method": "r²SCAN", "program": "dft", "energy_above_hull_meV_per_atom": 0, "band_gap_eV": 0.95, "magnetic_order": "none"}, "notes_on_the_results": {"notes": ["The gap with spin–orbit coupling is HSE06's, less the 0.01 eV that the coupling takes from the gap in r²SCAN on this structure."]}, "run_times": {"this_property": ["HSE06 single point (18 atoms, 64 k-points): 24 s on 32 vCPUs (AMD EPYC).", "r²SCAN+SOC single point with band energies (18 atoms, 48 k-points, with a search for the band edges over many further k-points): 21 s on 16 vCPUs (AMD EPYC).", "Together these used 18 vCPU-minutes.", "Of these, the runs added for a study of the band edges with spin–orbit coupling (methods run: r²SCAN+SOC) used 5.6 vCPU-minutes.", "A calculation may also rest on runs that weren't added for it."]}}